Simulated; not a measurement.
{"formula": "Cd4Te3S", "space_group": "Pmm2", "property": "band gap's change with temperature", "method": {"name": "the non-adiabatic theory of Allen, Heine and Cardona, with r²SCAN's electrons and harmonic phonons from displaced atoms in a supercell, and a learned potential's thermal expansion", "program": "VASP 6.6.1, with our DFT code for the Born charges, the electronic permittivity and the expansion's effect on the gap; UPET 0.3.1 for the learned potentials; phonopy 4.13.0 to test the phonons; and our own scripts for the force constants, the longest polar waves, Fröhlich's estimate and the expansion", "known_error": "In our tests on tetrahedral group IV, III–V and II–VI semiconductors, 12 slopes near 300 K were typically 12% off measurement, mostly too gentle, and 15 zero-point shifts 40% off (most against the values in Miglio et al., arXiv:2011.12765), mostly too large in size, but other crystals may err far more: in LiH the method missed nearly all of the gap's measured fall from 0 to 300 K."}, "notes": ["Each shift, and each change of the cell, is from the static crystal, whose atoms are at rest. A band edge's shift is positive upward in energy. The edges' wave vectors are the ground state's, and a real or warm crystal may order its valleys otherwise. Excitons, spin–orbit coupling and the phonons' anharmonicity are left out.", "The thermal expansion is by the quasi-harmonic approximation to first order, in the learned potential PET-OMAD, on a structure that the potential relaxed and DFT didn't. Its strains are put on the cell that is given, and DFT gives their effect on the gap.", "Such potentials' expansions are typically 10 to 20% off measurement, and sometimes far more, and they often err on which axis expands more.", "The phonons were calculated in one supercell, of 64 atoms and with one wave vector for its electrons, and interpolated to a mesh of 22×10×16, with a correction for longer polar waves.", "The interpolation has the atoms' dipoles but not their quadrupoles, which overstates the piezoelectric coupling to sound, and can steepen the gap's fall by a few hundredths of a meV/K.", "With Te, spin–orbit coupling can change an edge and its shift.", "The vibrations are calculated without rVV10, in the cell that was relaxed with it.", "Fröhlich's binding, αħω, is what the field of the polar phonons alone would give a carrier at its band edge, and is only for comparison. Its mass is the square of the mean of √m over directions and over the edge's bands, a polar phonon's energy from the edge.", "The gap at 300 K is the ground state's gap without spin–orbit coupling plus the shift, so it has that gap's error.", "The remaining notes are on the crystal's structure and ground state.", "Without spin–orbit coupling, a narrow gap in r²SCAN+rVV10 of a compound of Sb, Te, Hg or Tl can be too wide as well as too narrow.", "With spin–orbit coupling a gap in r²SCAN+rVV10 is usually too narrow, so it needn't be nearer the real one than the gap without."], "caution": "The crystal's structure or ground state is in some doubt; see the notes after the results.", "values": {"slope_at_300_K_meV_per_K": -0.32, "zero_point_shift_meV": -50, "shift_at_300_K_meV": -123, "change_from_0_to_300_K_meV": -73, "band_gap_at_300_K_in_r²SCAN+rVV10_eV": 0.81, "by_vibrations_at_a_fixed_lattice": {"slope_at_300_K_meV_per_K": -0.33, "zero_point_shift_meV": -46, "shift_at_300_K_meV": -127}, "by_thermal_expansion": {"slope_at_300_K_meV_per_K": 0.02, "zero_point_shift_meV": -4, "shift_at_300_K_meV": 4}, "valence_edge_at_a_fixed_lattice": {"at": "Γ", "slope_at_300_K_meV_per_K": 0.18, "zero_point_shift_meV": 27, "shift_at_300_K_meV": 72}, "conduction_edge_at_a_fixed_lattice": {"at": "Γ", "slope_at_300_K_meV_per_K": -0.15, "zero_point_shift_meV": -19, "shift_at_300_K_meV": -55}, "frohlich_coupling": {"hole": 0.76, "electron": 0.34}, "frohlich_binding_meV": {"hole": 18, "electron": 8}, "frohlich_mass_m_e": {"hole": 0.51, "electron": 0.1}, "mean_electronic_permittivity": 7.1, "mean_static_permittivity": 10.5, "mean_polar_phonon_meV": 24, "mean_phonon_meV": 15, "rms_displacement_along_one_axis_pm": {"S": {"0 K": 5.5, "300 K": 13.0}, "Cd": {"0 K": 4.9, "300 K": 15.7}, "Te": {"0 K": 4.3, "300 K": 13.7}}, "volume_change_in_a_learned_potential_percent": {"0 K": 0.35, "300 K": 0.63}, "axes_change_at_300_K_in_a_learned_potential_percent": {"a": 0.56, "b": 0.15, "c": -0.08}}, "structure": {"cell": {"a": 4.493, "b": 9.017, "c": 6.305}, "sites": [["Cd", "1a", 0, 0, 0], ["Cd", "1b", 0, 0.5, 0.0561], ["Cd", "2h", 0.5, 0.2697, 0.4989], ["Te", "1c", 0.5, 0, 0.2673], ["Te", "2g", 0, 0.2628, 0.7653], ["S", "1d", 0.5, 0.5, 0.2623]], "relaxed_in": "r²SCAN+rVV10", "starting_structure": "a calculated one, made by putting other elements into a structure from the Materials Project or the Crystallography Open Database and relaxing it with the learned potential PET-OMat"}, "ground_state": {"method": "r²SCAN+rVV10", "program": "our DFT code", "energy_above_hull_meV_per_atom": 21, "band_gap_eV": 0.93, "band_gap_with_spin_orbit_eV": 0.75, "magnetic_order": "none"}, "notes_on_the_results": {"notes": ["A second learned potential, PET-MAD, gives its own expansion, likewise of a structure that it relaxed, which moves the gap by −6 meV at 0 K and −3 meV at 300 K, with a slope of −0.006 meV/K.", "Halving that mesh moves the shifts at 0 and 300 K by 13 and 3 meV, and the slope by 0.04 meV/K.", "In VASP's runs for the vibrations, the gap between the wave vectors of the ground state's edges is 0.96 eV before any shift.", "The remaining notes are on the crystal's structure and ground state.", "Another structure of this formula, one from Alexandria in space group Pmn2_1, lies 7 meV per atom below the crystal."]}, "run_times": {"this_property": ["Our DFT code, r²SCAN single point (8 atoms, 96 k-points): 12 s on 4 vCPUs (AMD EPYC).", "Our DFT code, r²SCAN DFPT permittivity and Born charges with their ground state (8 atoms, 96 k-points, 350-point k-mesh for the density and further k-points of its own for the field's response): 3.5 min on 4 vCPUs (AMD EPYC 9R45).", "The learned potential PET-OMAD, relaxation, and quasi-harmonic phonons in supercells (8-atom unit cell): 77 s on 4 vCPUs (AMD EPYC).", "Our DFT code, r²SCAN+rVV10 single point, 7 runs (8 atoms, 140 k-points): 17 to 20 s each on 4 vCPUs (AMD EPYC), summing to 2.1 min.", "Our DFT code, r²SCAN+rVV10 single point with band energies, 7 runs (8 atoms, 96 k-points, bands at 36 k-points): 17 to 22 s each on 4 vCPUs (AMD EPYC), summing to 2.3 min.", "The learned potential PET-MAD, relaxation, and quasi-harmonic phonons in supercells (8-atom unit cell): 1.9 min on 4 vCPUs (AMD EPYC)."]}}